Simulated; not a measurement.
{"material": "amorphous Fe₇₁B₁₈Zr₁₁", "nominal_atomic_percent": {"B": 18.0, "Fe": 71.0, "Zr": 11.0}, "how_its_cells_were_made": "The learned potential PET-OMat-S 1.0 cooled 4 melts of about 100 atoms (starting temperature 3000 to 3400 K) at 83 to 93 K/ps, with its pressure corrected to DFT's, to 45% of their starting temperature, and then to 300 K in a few ps. VASP, in r²SCAN at one k-point, with collinear spin from a ferromagnetic start, then relaxed each glass's atoms and volume at 0 K. So fast a quench leaves more disorder than a real glass has, and the composition may really crystallise or unmix.", "cell": "Number 1 of 4. One cell's values scatter about the glass's.", "atoms_in_the_cell": {"B": 18, "Fe": 71, "Zr": 11}, "structure": {"method": "A learned potential's quench, relaxed in r²SCAN by VASP.", "cubic_cell_side_angstrom": 10.593, "positions_angstrom": {"B": [[3.86, 3.67, 4.49], [8.46, 8.76, 2.69], [2.89, 7.78, 7.83], [9.56, 0.74, 0.49], [10.44, 9.01, 6.81], [9.02, 5.83, 4.63], [4.95, 9.78, 4.95], [6.81, 7.06, 7.74], [1.08, 4.87, 8.31], [8.49, 6.93, 10.34], [1.13, 8.93, 0.73], [4.31, 0.74, 1.59], [1.17, 1.36, 8.38], [6.12, 2.07, 9.98], [5.89, 8.92, 10.38], [4.89, 5.03, 4.22], [7.18, 3.91, 2.01], [8.34, 4.12, 7.3]], "Fe": [[6.7, 9.37, 3.72], [0.88, 7.45, 7.62], [3.24, 9.36, 0.82], [2.06, 3.15, 5.15], [1.84, 9.73, 8.16], [4.07, 2.59, 0.13], [1.35, 9.15, 2.83], [3.3, 1.02, 8.59], [4.9, 2.94, 8.43], [9.19, 4.12, 2.87], [6.36, 6.85, 9.86], [1.02, 5.28, 10.42], [8.32, 10.07, 7.24], [8.73, 7.65, 6.97], [2.72, 3.34, 7.55], [10.04, 1.27, 2.53], [4.62, 4.49, 6.23], [6.01, 2.0, 1.48], [3.55, 2.33, 2.86], [9.97, 5.47, 6.91], [4.15, 8.51, 9.3], [3.53, 10.1, 3.23], [9.83, 3.93, 9.05], [6.98, 4.97, 3.95], [10.39, 2.15, 4.88], [1.01, 3.08, 3.0], [0.51, 5.34, 2.12], [2.36, 3.96, 1.19], [0.35, 4.94, 4.58], [7.95, 7.53, 4.49], [4.45, 9.76, 7.23], [1.8, 7.82, 9.79], [5.45, 0.74, 3.43], [7.88, 0.09, 1.95], [4.71, 7.5, 0.93], [10.45, 0.43, 7.09], [10.56, 3.06, 0.77], [1.63, 2.98, 9.59], [0.36, 3.17, 7.04], [8.1, 5.71, 8.66], [4.79, 7.06, 7.31], [9.63, 1.51, 9.12], [7.71, 8.67, 0.58], [8.86, 3.93, 5.35], [6.27, 0.97, 7.97], [10.56, 7.37, 5.42], [6.55, 9.03, 8.48], [6.03, 5.02, 8.07], [1.9, 1.11, 6.45], [7.46, 0.35, 10.08], [2.7, 4.98, 3.44], [8.23, 2.44, 0.7], [10.01, 9.62, 1.58], [1.64, 0.82, 4.06], [6.61, 3.13, 6.34], [10.28, 7.32, 0.79], [0.75, 0.08, 10.05], [6.69, 0.26, 5.74], [1.75, 7.06, 3.82], [7.56, 2.95, 8.76], [10.18, 6.44, 9.17], [6.37, 8.48, 6.07], [4.95, 0.3, 10.13], [9.97, 7.25, 3.16], [8.6, 1.85, 6.68], [5.66, 3.11, 3.93], [8.91, 4.95, 0.46], [7.24, 5.8, 6.12], [2.38, 6.85, 1.46], [5.67, 9.75, 1.61], [6.44, 4.17, 10.46]], "Zr": [[7.38, 6.58, 2.04], [4.65, 7.39, 3.92], [9.61, 9.07, 9.28], [2.31, 9.08, 5.62], [2.35, 5.83, 6.23], [1.9, 1.08, 1.29], [4.29, 1.56, 5.77], [9.6, 9.91, 4.6], [7.86, 2.0, 3.78], [4.82, 4.83, 1.79], [3.54, 5.5, 9.32]]}}, "density": {"method": "The volume that VASP's r²SCAN gave after the learned potential's quench.", "known_error": "Against 31 measured amorphous metals it was 3% high on average, and its root-mean-square error in a change was 9%.", "g_per_cm3": 7.21}}